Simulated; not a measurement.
{"formula": "KInS2", "space_group": "I4/mcm", "property": "lattice thermal conductivity", "of": {"temperature_K": 600}, "method": {"name": "the phonons' Boltzmann equation with three-phonon, four-phonon and isotope scattering, and wave-like tunnelling between branches, on forces from r²SCAN", "program": "The DFT code, phono3py 4.13 and FourPhonon 1.3, with our own scripts for the force constants", "known_error": "In our tests near 300 K, some in PBEsol, crystals that were too anharmonic for this method or had imaginary modes came out at 0.3 to 4 times the measured value."}, "notes": ["The crystal is taken as perfectly ordered, and any mixing of its elements on one kind of site, as in a solid solution, would usually lower the conductivity, and greatly if their masses differ widely.", "Wavevectors q are in the reciprocal axes of the conventional cell.", "The remaining notes are on the crystal's structure and ground state.", "The gap in r²SCAN is typically 20 to 30% too narrow, by our tests."], "caution": "Some of these results are doubtful; see the notes after them.", "values": {"conductivity_W_per_m_K": null}, "structure": {"cell": {"a": 7.809, "c": 6.718}, "sites": [["K", "4a", 0, 0, 0.25], ["In", "4b", 0, 0.5, 0.25], ["S", "8h", 0.1676, 0.6676, 0]], "relaxed_in": "r²SCAN", "starting_structure": "a calculated one from the Materials Cloud three-dimensional crystals database, as copied in the data set Massive Atomic Diversity"}, "ground_state": {"method": "r²SCAN", "program": "dft", "energy_above_hull_meV_per_atom": 25, "magnetic_order": "none"}, "notes_on_the_results": {"notes": ["The conductivity isn't settled, since in displacements as large as thermal motion's at 600 K the cubic forces are 30.4% of the harmonic ones, and we trust force constants of the lattice at rest only up to 30%. The fitted force constants give no imaginary phonon.", "Its phonons' widths are on average 9.3% of their frequencies, where we trust this perturbation theory only up to 8%. The solution itself came to 1.23 W/(m K), as a mean over directions. That and the figures below may be far off, and count as no values. In our tests, crystals that were too anharmonic mostly came out at 0.4 to 0.9 times their measured conductivities, but CuI at 4 times. The force constants were fitted to the forces in 90 randomly displaced supercells, with Born charges found by perturbation theory with r²SCAN.", "By direction, the solution came to 0.70 W/(m K) in the plane of a and b, and 2.31 along c.", "The heat capacity is 1.59 MJ/(m³ K). In displacements as large as classical thermal motion's, the cubic forces are 30% of the harmonic ones. The strongest bonds set that figure, which says little of a loosely held atom. Over all the modes, most of which carry little heat, the phonons' widths are on average 9.3% of their frequencies. Four-phonon collisions make 24% of the scattering of those that carry the heat.", "Half of the heat is carried by phonons below 54 cm⁻¹, and nine tenths below 126, in a spectrum that reaches 341 and whose widest gap runs from 193 to 249. Half is carried by free paths of over 8.9 nm, in modes that hold 1.6% of the heat capacity. Half is carried by phonons that are faster than 2.5 km/s, and half by those that live longer than 3.4 ps. These medians follow whichever modes still carry the heat, so more scattering can raise them. Those figures are of the mean over directions. In the worst one, half of the heat is carried by modes that hold 0.66% of the heat capacity, and the carriers' velocities have a median component that way of 1.4 km/s, and their lifetimes a median of 3.7 ps. In the best, those are 1.0%, 2.8 km/s and 3.2 ps.", "By frequency, in steps of 20 cm⁻¹ from zero, the shares of the heat are 12, 27, 21, 6, 18, 5, 6 and 3%, with 4% above 160. By branch, counted from the lowest at each wavevector, the first 6 carry 17, 22, 24, 1, 17 and 2%, and the other 18 together 17%.", "These are the 8 modes with the largest shares of the heat on this mesh of 1,458 wavevectors, each with its number of equivalent wavevectors, its frequency, speed and lifetime, and their joint share: branch 3 at q = (1/9, 0, 1/9), ×8, 31 cm⁻¹, 4.9 km/s, 11 ps, 4.3%; branch 3 at q = (0, 0, 1/9), ×2, 30 cm⁻¹, 5.3 km/s, 20 ps, 3.0%; branch 3 at q = (1/9, 1/9, 1/9), ×8, 33 cm⁻¹, 4.5 km/s, 6.9 ps, 2.0%; branch 2 at q = (1/9, 0, 1/9), ×8, 19 cm⁻¹, 2.9 km/s, 13 ps, 1.9%; branch 3 at q = (1/9, 0, 2/9), ×8, 58 cm⁻¹, 4.8 km/s, 6.2 ps, 1.8%; branch 2 at q = (2/9, 1/9, 1/9), ×16, 31 cm⁻¹, 2.9 km/s, 7.8 ps, 1.6%; branch 3 at q = (1/9, 0, 0), ×4, 18 cm⁻¹, 3.6 km/s, 13 ps, 1.5%; branch 1 at q = (1/9, 0, 0), ×4, 8 cm⁻¹, 1.8 km/s, 54 ps, 1.5%. The modes nearest Γ also stand for the longer waves that the mesh misses, so their shares, and those of the lowest frequencies, depend on the mesh. The four-phonon rates are sampled at random, so the lifetime and share of a mode that is scattered mostly that way can be far off.", "It would be 36% higher without four-phonon scattering, the same with one isotope of each element, and the same by relaxation times, which treat every collision as resisting the flow. Tunnelling between modes gives 12% of it, or 0.15 W/(m K), which is left out of the shares of the heat above. Our own correction for the longest sound waves, which phono3py's mesh samples poorly, gives 7% of the conductivity. In grains of 100 nm, whose walls scatter every phonon, it is 1.07 W/(m K), or 87% as much. That includes 0.15 W/(m K) of tunnelling, which was calculated again with the walls' scattering added to the modes' widths. Of the heat in those grains, tunnelling aside, half is carried below 58 cm⁻¹ and nine tenths below 131, and the lowest three branches carry 59%. With tunnelling, the conductivity within such a grain is 0.61 W/(m K) along a, 0.61 along b and 2.00 along c. Tunnelling isn't calculated again for the mean values without four-phonon scattering and with one isotope of each element, but is held at 0.15 W/(m K).", "By the fitted force constants, the lowest optical mode at Γ is 76 cm⁻¹, moving the atoms mostly perpendicular to c, with 73% of its kinetic energy on In and 19% on K; and the lowest mode of the waves that double the cell, at q = (1/2, 1/2, 0), is 43 cm⁻¹, moving the atoms mostly along c, with 68% of its kinetic energy on In and 30% on S. A mode can be low because its atoms are heavy, so these shares needn't show which atom is held most loosely.", "At 600 K its phonons are strongly damped. Heat then also shifts their frequencies, which is left out, and can change the value by a third or more.", "A separate calculation of its harmonic spectrum, by frozen waves, found no imaginary mode at its own wavevectors.", "The remaining notes are on the crystal's structure and ground state.", "The crystal lies 25 meV per atom above another structure of this formula, a measured one (COD 8104474) in space group C2/c."]}, "run_times": {"this_property": ["Drawing of randomly displaced supercells: 1 s on 4 vCPUs (AMD EPYC).", "r²SCAN single point, 58 runs: from 5 s (40 atoms, 2×2×2 k-mesh) to 19 s (40 atoms, 16 k-points) on 16 vCPUs, summing to 9.4 min.", "r²SCAN single point, 36 runs: from 22 s (24 atoms, 9 k-points) to 38 s (40 atoms, 6 k-points) on 4 vCPUs (Intel Xeon), summing to 19 min.", "r²SCAN DFPT permittivity and Born charges with their ground state (8 atoms, 72 k-points, further k-points of its own for the field's response): 28 s on 4 vCPUs (Intel Xeon).", "phono3py and FourPhonon, phonon Boltzmann transport with three-phonon scattering and randomly sampled four-phonon processes, after a fit of force constants to given forces (8 atoms, 1,458 three-phonon q-points): 4.4 min on 16 vCPUs (AMD EPYC).", "Together these used 5.0 vCPU-hours."]}}